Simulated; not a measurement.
{"series": "Monolayers of SnS's type, with X and Se above, X and Te below", "what_changes": "the element X", "about": "These values are gathered from the members' own records, and the series may have further members that aren't given here. A pair of members is compared in the methods that have both. The methods disagree on it if two put it in opposite orders, each by more than any stated margin, and it's otherwise too close to tell if one is within that margin. Signs are counted likewise. A percentage is null where the mean size is within the margin. Agreement between methods doesn't show that they're right.", "quantities": [{"quantity": "the size of the polarisation along x, in pC/m", "methods_and_checks": ["Plane-wave PAW DFT in VASP, for free-standing layers with static nuclei, each in its method's own structure. Any values in HSE06 or the RPA are instead single points on the r²SCAN+rVV10 structures. Each layer's type of structure is assumed, and it may never have been made in that form. The layer has two puckered planes, in a rectangular cell of 4 atoms. Its polar shift is the metals' along x (armchair), against the chalcogens that they face across the layer. The barrier is the top of the path over the polar form, with that form's lattice held. A free lattice could instead turn its polar axis by way of the form with the shift along the diagonal, which lies far lower. Polarisations, energies and gaps weren't checked against measurements. r²SCAN+rVV10's polar displacements are 21% off those measured in bulk crystals."], "members": [{"member": "Pb₂SeTe (Pb and Se above, Pb and Te below)", "note": "In PBEsol its energies are single points with 20×20 k-points, which is finer than in most cases.", "r²SCAN+rVV10": 123.0, "r²SCAN": 143.0, "PBEsol": 60.0, "HSE06": 122.0, "LDA": 0.0}, {"member": "Si₂SeTe (Si and Se above, Si and Te below)", "note": "In r²SCAN+rVV10, r²SCAN, PBEsol and LDA another form lies lower. In PBEsol and LDA its energies are single points with 20×20 k-points, which is finer than in most cases. In PBEsol with spin–orbit coupling and LDA a gap is under 0.15 eV, or closed. So small a gap is rough, since the k-mesh and the smearing can move it by a few hundredths of an eV or more. Its own record lists a doubt.", "r²SCAN": 562.0, "PBEsol": 391.0, "LDA": 392.0}, {"member": "Sn₂SeTe (Sn and Se above, Sn and Te below)", "note": "In PBEsol and LDA its energies are single points with 20×20 k-points, which is finer than in most cases.", "r²SCAN+rVV10": 291.0, "r²SCAN": 323.0, "PBEsol": 172.0, "LDA": 171.0, "HSE06": 286.0}], "agreement": {"margin": 2.0, "all methods": {"on_each_member's_sign": {"agree": 2, "disagree": 0, "too_close_to_tell": 1}, "on_each_pair's_order": {"agree": 3, "disagree": 0}}, "PBEsol against r²SCAN": {"on_each_member's_sign": {"agree": 3, "disagree": 0}, "on_each_pair's_order": {"agree": 3, "disagree": 0}, "mean_difference": -135.0, "mean_absolute_difference_as_percent_of_the_mean_size": 39.4, "mean_absolute_difference_in_changes_between_members_as_percent_of_their_mean_size": 21.0}, "LDA against r²SCAN": {"on_each_member's_sign": {"agree": 2, "disagree": 0, "too_close_to_tell": 1}, "on_each_pair's_order": {"agree": 3, "disagree": 0}, "mean_difference": -155.0, "mean_absolute_difference_as_percent_of_the_mean_size": 45.2, "mean_absolute_difference_in_changes_between_members_as_percent_of_their_mean_size": 6.4}, "r²SCAN+rVV10 against r²SCAN": {"on_each_member's_sign": {"agree": 2, "disagree": 0}, "on_each_pair's_order": {"agree": 1, "disagree": 0}, "mean_difference": -26.0, "mean_absolute_difference_as_percent_of_the_mean_size": 11.2, "mean_absolute_difference_in_changes_between_members_as_percent_of_their_mean_size": 6.7}, "HSE06 against r²SCAN": {"on_each_member's_sign": {"agree": 2, "disagree": 0}, "on_each_pair's_order": {"agree": 1, "disagree": 0}, "mean_difference": -29.0, "mean_absolute_difference_as_percent_of_the_mean_size": 12.4, "mean_absolute_difference_in_changes_between_members_as_percent_of_their_mean_size": 8.9}}}, {"quantity": "the barrier to uniform reversal with the lattice held, in meV per cell", "methods_and_checks": ["Plane-wave PAW DFT in VASP, for free-standing layers with static nuclei, each in its method's own structure. Any values in HSE06 or the RPA are instead single points on the r²SCAN+rVV10 structures. Each layer's type of structure is assumed, and it may never have been made in that form. The layer has two puckered planes, in a rectangular cell of 4 atoms. Its polar shift is the metals' along x (armchair), against the chalcogens that they face across the layer. The barrier is the top of the path over the polar form, with that form's lattice held. A free lattice could instead turn its polar axis by way of the form with the shift along the diagonal, which lies far lower. Polarisations, energies and gaps weren't checked against measurements. r²SCAN+rVV10's polar displacements are 21% off those measured in bulk crystals."], "members": [{"member": "Pb₂SeTe (Pb and Se above, Pb and Te below)", "note": "In PBEsol its energies are single points with 20×20 k-points, which is finer than in most cases.", "r²SCAN+rVV10": 5.5, "r²SCAN": 10.43, "PBEsol": 0.22, "HSE06": 6.34}, {"member": "Si₂SeTe (Si and Se above, Si and Te below)", "note": "In r²SCAN+rVV10, r²SCAN, PBEsol and LDA another form lies lower. In PBEsol and LDA its energies are single points with 20×20 k-points, which is finer than in most cases. In PBEsol with spin–orbit coupling and LDA a gap is under 0.15 eV, or closed. So small a gap is rough, since the k-mesh and the smearing can move it by a few hundredths of an eV or more. Its own record lists a doubt.", "r²SCAN+rVV10": 346.75, "r²SCAN": 611.54, "PBEsol": 47.36, "LDA": 43.35, "HSE06": 377.03}, {"member": "Sn₂SeTe (Sn and Se above, Sn and Te below)", "note": "In PBEsol and LDA its energies are single points with 20×20 k-points, which is finer than in most cases.", "r²SCAN+rVV10": 71.33, "r²SCAN": 118.81, "PBEsol": 6.84, "LDA": 5.47, "HSE06": 70.32}], "agreement": {"margin": 0.5, "all methods": {"on_each_member's_sign": {"agree": 2, "disagree": 0, "too_close_to_tell": 1}, "on_each_pair's_order": {"agree": 3, "disagree": 0}}, "r²SCAN against r²SCAN+rVV10": {"on_each_member's_sign": {"agree": 3, "disagree": 0}, "on_each_pair's_order": {"agree": 3, "disagree": 0}, "mean_difference": 106.0, "mean_absolute_difference_as_percent_of_the_mean_size": 74.9, "mean_absolute_difference_in_changes_between_members_as_percent_of_their_mean_size": 76.1}, "PBEsol against r²SCAN+rVV10": {"on_each_member's_sign": {"agree": 2, "disagree": 0, "too_close_to_tell": 1}, "on_each_pair's_order": {"agree": 3, "disagree": 0}, "mean_difference": -123.0, "mean_absolute_difference_as_percent_of_the_mean_size": 87.2, "mean_absolute_difference_in_changes_between_members_as_percent_of_their_mean_size": 86.2}, "HSE06 against r²SCAN+rVV10": {"on_each_member's_sign": {"agree": 3, "disagree": 0}, "on_each_pair's_order": {"agree": 3, "disagree": 0}, "mean_difference": 10.0, "mean_absolute_difference_as_percent_of_the_mean_size": 7.6, "mean_absolute_difference_in_changes_between_members_as_percent_of_their_mean_size": 9.2}, "LDA against r²SCAN+rVV10": {"on_each_member's_sign": {"agree": 2, "disagree": 0}, "on_each_pair's_order": {"agree": 1, "disagree": 0}, "mean_difference": -185.0, "mean_absolute_difference_as_percent_of_the_mean_size": 88.3, "mean_absolute_difference_in_changes_between_members_as_percent_of_their_mean_size": 86.2}}}, {"quantity": "the energy with no polar shift over the polar form's, on that form's lattice, in meV per cell", "methods_and_checks": ["Plane-wave PAW DFT in VASP, for free-standing layers with static nuclei, each in its method's own structure. Any values in HSE06 or the RPA are instead single points on the r²SCAN+rVV10 structures. Each layer's type of structure is assumed, and it may never have been made in that form. The layer has two puckered planes, in a rectangular cell of 4 atoms. Its polar shift is the metals' along x (armchair), against the chalcogens that they face across the layer. The barrier is the top of the path over the polar form, with that form's lattice held. A free lattice could instead turn its polar axis by way of the form with the shift along the diagonal, which lies far lower. Polarisations, energies and gaps weren't checked against measurements. r²SCAN+rVV10's polar displacements are 21% off those measured in bulk crystals."], "members": [{"member": "Pb₂SeTe (Pb and Se above, Pb and Te below)", "note": "In PBEsol its energies are single points with 20×20 k-points, which is finer than in most cases.", "r²SCAN+rVV10": 11.84, "r²SCAN": 22.18, "PBEsol": 0.53, "LDA": 0.02, "HSE06": 14.31}, {"member": "Si₂SeTe (Si and Se above, Si and Te below)", "note": "In r²SCAN+rVV10, r²SCAN, PBEsol and LDA another form lies lower. In PBEsol and LDA its energies are single points with 20×20 k-points, which is finer than in most cases. In PBEsol with spin–orbit coupling and LDA a gap is under 0.15 eV, or closed. So small a gap is rough, since the k-mesh and the smearing can move it by a few hundredths of an eV or more. Its own record lists a doubt.", "r²SCAN+rVV10": 406.57, "r²SCAN": 837.11, "PBEsol": 72.49, "LDA": 66.75, "HSE06": 449.5}, {"member": "Sn₂SeTe (Sn and Se above, Sn and Te below)", "note": "In PBEsol and LDA its energies are single points with 20×20 k-points, which is finer than in most cases.", "r²SCAN+rVV10": 101.63, "r²SCAN": 157.49, "PBEsol": 12.83, "LDA": 10.33, "HSE06": 97.79}], "agreement": {"margin": 0.5, "all methods": {"on_each_member's_sign": {"agree": 2, "disagree": 0, "too_close_to_tell": 1}, "on_each_pair's_order": {"agree": 3, "disagree": 0}}, "r²SCAN against r²SCAN+rVV10": {"on_each_member's_sign": {"agree": 3, "disagree": 0}, "on_each_pair's_order": {"agree": 3, "disagree": 0}, "mean_difference": 166.0, "mean_absolute_difference_as_percent_of_the_mean_size": 95.5, "mean_absolute_difference_in_changes_between_members_as_percent_of_their_mean_size": 106.5}, "PBEsol against r²SCAN+rVV10": {"on_each_member's_sign": {"agree": 3, "disagree": 0}, "on_each_pair's_order": {"agree": 3, "disagree": 0}, "mean_difference": -145.0, "mean_absolute_difference_as_percent_of_the_mean_size": 83.5, "mean_absolute_difference_in_changes_between_members_as_percent_of_their_mean_size": 81.8}, "LDA against r²SCAN+rVV10": {"on_each_member's_sign": {"agree": 2, "disagree": 0, "too_close_to_tell": 1}, "on_each_pair's_order": {"agree": 3, "disagree": 0}, "mean_difference": -148.0, "mean_absolute_difference_as_percent_of_the_mean_size": 85.2, "mean_absolute_difference_in_changes_between_members_as_percent_of_their_mean_size": 83.1}, "HSE06 against r²SCAN+rVV10": {"on_each_member's_sign": {"agree": 3, "disagree": 0}, "on_each_pair's_order": {"agree": 3, "disagree": 0}, "mean_difference": 13.9, "mean_absolute_difference_as_percent_of_the_mean_size": 9.5, "mean_absolute_difference_in_changes_between_members_as_percent_of_their_mean_size": 11.8}}}, {"quantity": "the polar shift along x, in Å", "methods_and_checks": ["Plane-wave PAW DFT in VASP, for free-standing layers with static nuclei, each in its method's own structure. Any values in HSE06 or the RPA are instead single points on the r²SCAN+rVV10 structures. Each layer's type of structure is assumed, and it may never have been made in that form. The layer has two puckered planes, in a rectangular cell of 4 atoms. Its polar shift is the metals' along x (armchair), against the chalcogens that they face across the layer. The barrier is the top of the path over the polar form, with that form's lattice held. A free lattice could instead turn its polar axis by way of the form with the shift along the diagonal, which lies far lower. Polarisations, energies and gaps weren't checked against measurements. r²SCAN+rVV10's polar displacements are 21% off those measured in bulk crystals."], "members": [{"member": "Pb₂SeTe (Pb and Se above, Pb and Te below)", "note": "In PBEsol its energies are single points with 20×20 k-points, which is finer than in most cases.", "r²SCAN+rVV10": 0.167, "r²SCAN": 0.201, "PBEsol": 0.073, "LDA": 0.028}, {"member": "Si₂SeTe (Si and Se above, Si and Te below)", "note": "In r²SCAN+rVV10, r²SCAN, PBEsol and LDA another form lies lower. In PBEsol and LDA its energies are single points with 20×20 k-points, which is finer than in most cases. In PBEsol with spin–orbit coupling and LDA a gap is under 0.15 eV, or closed. So small a gap is rough, since the k-mesh and the smearing can move it by a few hundredths of an eV or more. Its own record lists a doubt.", "r²SCAN+rVV10": 0.496, "r²SCAN": 0.662, "PBEsol": 0.285, "LDA": 0.277}, {"member": "Sn₂SeTe (Sn and Se above, Sn and Te below)", "note": "In PBEsol and LDA its energies are single points with 20×20 k-points, which is finer than in most cases.", "r²SCAN+rVV10": 0.346, "r²SCAN": 0.409, "PBEsol": 0.182, "LDA": 0.171}], "agreement": {"margin": 0.01, "all methods": {"on_each_member's_sign": {"agree": 3, "disagree": 0}, "on_each_pair's_order": {"agree": 3, "disagree": 0}}, "r²SCAN against r²SCAN+rVV10": {"on_each_member's_sign": {"agree": 3, "disagree": 0}, "on_each_pair's_order": {"agree": 3, "disagree": 0}, "mean_difference": 0.0877, "mean_absolute_difference_as_percent_of_the_mean_size": 26.1, "mean_absolute_difference_in_changes_between_members_as_percent_of_their_mean_size": 40.1}, "PBEsol against r²SCAN+rVV10": {"on_each_member's_sign": {"agree": 3, "disagree": 0}, "on_each_pair's_order": {"agree": 3, "disagree": 0}, "mean_difference": -0.156, "mean_absolute_difference_as_percent_of_the_mean_size": 46.5, "mean_absolute_difference_in_changes_between_members_as_percent_of_their_mean_size": 35.6}, "LDA against r²SCAN+rVV10": {"on_each_member's_sign": {"agree": 3, "disagree": 0}, "on_each_pair's_order": {"agree": 3, "disagree": 0}, "mean_difference": -0.178, "mean_absolute_difference_as_percent_of_the_mean_size": 52.8, "mean_absolute_difference_in_changes_between_members_as_percent_of_their_mean_size": 24.3}}}, {"quantity": "the gap, in eV", "methods_and_checks": ["Plane-wave PAW DFT in VASP, for free-standing layers with static nuclei, each in its method's own structure. Any values in HSE06 or the RPA are instead single points on the r²SCAN+rVV10 structures. Each layer's type of structure is assumed, and it may never have been made in that form. The layer has two puckered planes, in a rectangular cell of 4 atoms. Its polar shift is the metals' along x (armchair), against the chalcogens that they face across the layer. The barrier is the top of the path over the polar form, with that form's lattice held. A free lattice could instead turn its polar axis by way of the form with the shift along the diagonal, which lies far lower. Polarisations, energies and gaps weren't checked against measurements. r²SCAN+rVV10's polar displacements are 21% off those measured in bulk crystals."], "members": [{"member": "Pb₂SeTe (Pb and Se above, Pb and Te below)", "note": "In PBEsol its energies are single points with 20×20 k-points, which is finer than in most cases.", "r²SCAN+rVV10": 1.333, "r²SCAN": 1.404, "PBEsol": 0.926, "LDA": 0.827, "HSE06": 1.524}, {"member": "Si₂SeTe (Si and Se above, Si and Te below)", "note": "In r²SCAN+rVV10, r²SCAN, PBEsol and LDA another form lies lower. In PBEsol and LDA its energies are single points with 20×20 k-points, which is finer than in most cases. In PBEsol with spin–orbit coupling and LDA a gap is under 0.15 eV, or closed. So small a gap is rough, since the k-mesh and the smearing can move it by a few hundredths of an eV or more. Its own record lists a doubt.", "r²SCAN+rVV10": 0.679, "r²SCAN": 1.107, "PBEsol": 0.167, "PBEsol with spin–orbit coupling": 0.143, "LDA": 0.142, "HSE06": 0.953}, {"member": "Sn₂SeTe (Sn and Se above, Sn and Te below)", "note": "In PBEsol and LDA its energies are single points with 20×20 k-points, which is finer than in most cases.", "r²SCAN+rVV10": 1.024, "r²SCAN": 1.13, "PBEsol": 0.529, "PBEsol with spin–orbit coupling": 0.426, "LDA": 0.459, "HSE06": 1.208}], "agreement": {"margin": 0.02, "all methods": {"on_each_member's_sign": {"agree": 3, "disagree": 0}, "on_each_pair's_order": {"agree": 3, "disagree": 0}}, "r²SCAN against r²SCAN+rVV10": {"on_each_member's_sign": {"agree": 3, "disagree": 0}, "on_each_pair's_order": {"agree": 3, "disagree": 0}, "mean_difference": 0.202, "mean_absolute_difference_as_percent_of_the_mean_size": 19.9, "mean_absolute_difference_in_changes_between_members_as_percent_of_their_mean_size": 54.6}, "PBEsol against r²SCAN+rVV10": {"on_each_member's_sign": {"agree": 3, "disagree": 0}, "on_each_pair's_order": {"agree": 3, "disagree": 0}, "mean_difference": -0.471, "mean_absolute_difference_as_percent_of_the_mean_size": 46.6, "mean_absolute_difference_in_changes_between_members_as_percent_of_their_mean_size": 16.1}, "LDA against r²SCAN+rVV10": {"on_each_member's_sign": {"agree": 3, "disagree": 0}, "on_each_pair's_order": {"agree": 3, "disagree": 0}, "mean_difference": -0.536, "mean_absolute_difference_as_percent_of_the_mean_size": 53.0, "mean_absolute_difference_in_changes_between_members_as_percent_of_their_mean_size": 9.0}, "HSE06 against r²SCAN+rVV10": {"on_each_member's_sign": {"agree": 3, "disagree": 0}, "on_each_pair's_order": {"agree": 3, "disagree": 0}, "mean_difference": 0.216, "mean_absolute_difference_as_percent_of_the_mean_size": 21.4, "mean_absolute_difference_in_changes_between_members_as_percent_of_their_mean_size": 13.8}, "PBEsol with spin–orbit coupling against r²SCAN+rVV10": {"on_each_member's_sign": {"agree": 2, "disagree": 0}, "on_each_pair's_order": {"agree": 1, "disagree": 0}, "mean_difference": -0.567, "mean_absolute_difference_as_percent_of_the_mean_size": 66.6, "mean_absolute_difference_in_changes_between_members_as_percent_of_their_mean_size": 18.0}}}]}